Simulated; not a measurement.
{"series": "Scattering at Rh(110), with roughness on the atoms' scale", "what_changes": "the roughness", "about": "These values are gathered from the members' own records, and the series may have further members that aren't given here. A pair of members is compared in the methods that have both. The methods disagree on it if two put it in opposite orders, each by more than any stated margin, and it's otherwise too close to tell if one is within that margin. Signs are counted likewise. A percentage is null where the mean size is within the margin. Agreement between methods doesn't show that they're right.", "quantities": [{"quantity": "drift_lost", "methods_and_checks": ["Plane-wave PAW DFT in the DFT code gave the probabilities with which the face reflects each Bloch state at the Fermi level of a half-infinite crystal into each other one. Boltzmann's equation then gave what that costs a current along the face, with the crystal's own band velocities and one mean free path for all states. Nothing is fitted. Structures were relaxed in r²SCAN (with rVV10 under a sheet), in cells about 1 nm wide, but for steps and ordered layers. A learned potential first relaxed any defects and roughness, and annealed or melted any cover that was laid at random, which may have ordered. All methods share those structures. Faces and their endings were chosen by their geometry, and not by their energies. drift_lost is 0 for a face that keeps every electron's velocity along it, and 1 for a diffuse one, and it passes 1 where electrons are turned back. One minus it is the specularity that gives a thick film the same resistivity under Fuchs' boundary condition on this crystal's own Fermi surface. That isn't the one that the free-electron formula would fit, nor the share that keeps its wavevector. The added resistivity times the thickness is for one such face on a film that is much thicker than the mean free path, and doesn't depend on that path. Both are means over the current's directions in the face, unless one is named. A point defect's cross-section is the rise in drift_lost over the flat bare face's, times the area for each defect. The atoms are frozen. Left out are roughness on scales beyond the cell, any conduction by surface states or by a covering layer itself, collisions while an electron lingers at the face, and a thin film's own quantised bands. This method missed its lab check. The main method differed from 14 measured rises in resistivity of thin single-crystal films, of 6 elemental metals, by a factor of 1.8 on average (all too low), with a guessed roughness or cover and the other face diffuse. In the one magnet it was over fourfold too low. It differed from 12 measured effects of covering or roughening a face by a factor of 2.0 on average, and on differences between one metal's covers did hardly better than predicting none. Nearly all of those measurements are from one laboratory. No compound has a firm check. Earlier calculations of scattering at faces missed too. For adsorbates in eight small cells, a cutoff of 570 eV, a thicker slab and a denser self-consistent mesh each moved drift_lost by at most 1.5%, four times the summed k-points by at most 3% (but one bare face's by 7%), and a deeper and finer relaxation by at most 6%. Cells 1.5 times as wide moved it by at most 3% for four rough faces and by +13% for an oxidised one, and raised four lone adsorbates' cross-sections by 0 to 23%. A smearing of 0.2 eV can itself change a face's reflections. Quantum wave packets, in tight-binding models fitted to DFT, were run on wide unrelaxed films 4 to 10 nm thick, with a lifetime of 15 fs. Their rise over the bulk's resistivity was the following multiple of this model's for the same finite film: 1.07 to 1.4 for rough Cu(111) and Cu(100), 1.4 to 1.6 for rough Rh(111), 1.6 to 2.4 for rough Mo(100), 0.8 to 0.9 for flat Cu(111), 1.2 to 1.3 for flat Rh(111), and 1.6 to 1.9 for flat Mo(100). On flat Cu(100) they gave a rise of 2 to 4%, where this model gives under 0.5%."], "members": [{"member": "flat and bare", "r²SCAN": 0.507, "PBEsol": 0.481, "LAK": 0.523}, {"member": "half of a further layer, on random sites", "note": "A whole layer of the conductor is 1.34 Å thick.", "r²SCAN": 0.824, "PBEsol": 0.81, "LAK": 0.835}, {"member": "half of a further layer, as a strip between two straight steps", "note": "A whole layer of the conductor is 1.34 Å thick. Its steps are about 15.2 Å apart.", "r²SCAN": 0.727, "PBEsol": 0.71, "LAK": 0.755}], "agreement": {"margin": 0.02, "all methods": {"on_each_member's_sign": {"agree": 3, "disagree": 0}, "on_each_pair's_order": {"agree": 3, "disagree": 0}}, "PBEsol against r²SCAN": {"on_each_member's_sign": {"agree": 3, "disagree": 0}, "on_each_pair's_order": {"agree": 3, "disagree": 0}, "mean_difference": -0.019, "mean_absolute_difference_as_percent_of_the_mean_size": 2.8, "mean_absolute_difference_in_changes_between_members_as_percent_of_their_mean_size": 3.8}, "LAK against r²SCAN": {"on_each_member's_sign": {"agree": 3, "disagree": 0}, "on_each_pair's_order": {"agree": 3, "disagree": 0}, "mean_difference": 0.0183, "mean_absolute_difference_as_percent_of_the_mean_size": 2.7, "mean_absolute_difference_in_changes_between_members_as_percent_of_their_mean_size": 5.4}}}]}